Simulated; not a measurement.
{"formula": "AcAlOsO6", "space_group": "P312", "property": "Mössbauer parameters", "of": {"nucleus": "189Os"}, "method": {"name": "r²SCAN", "program": "dft", "known_error": "These runs use the DFT code's usual PAW data, as the ground state did."}, "notes": ["The parameters are for atoms at rest. Velocities are for the γ ray of 36.2 keV. The coupling is eQVzz, for the ground level's tabulated quadrupole moment Q of +860 mb (Stone, IAEA, INDC(NDS)-0833, 2021).", "The hyperfine field rests on the calculated magnetic order, leaves out its orbital and dipolar parts, which can be as large, and isn't given as a value. It has hardly been tested at this nucleus, and may be several times off.", "The isomer shift is against a source of ¹⁸⁹Ir, from the density at the nucleus by a straight line that is fitted to the measured shifts of 5 sites. So few sites, none of them in an alloy, make the known error itself unsure, and three of them are complex ions, which we calculated in salts of our own choice. We haven't compared this nucleus's calculated couplings with measured ones.", "Spin–orbit coupling is left out, which can move the gradients at and beside Os. In our tests it moved some heavy elements' by next to nothing, and Bi's in Bi₂Se₃ by over half.", "The gradients are those of the magnetic state, whose order, uneven filling of the orbitals or slight distortion can give a site a gradient or an asymmetry that the structure's symmetry forbids.", "The gradient at Os depends on how its open d shell is filled, which spin–orbit coupling, left out here, can change. In our tests on four salts of Fe with nearly degenerate d orbitals, the splittings were mostly 1.6 to 3 times too large.", "The remaining notes are on the crystal's structure and ground state.", "The magnetic orders were compared without spin–orbit coupling, which is strong on Os, and can change which is lowest.", "r²SCAN can choose the wrong magnetic order, or give one to a crystal that really has none."], "caution": "The crystal's structure or ground state is in some doubt; see the notes after the results.", "structure": {"cell": {"a": 5.09, "c": 5.349}, "sites": [["Al", "1a", 0, 0, 0], ["Ac", "1d", "1/3", "2/3", 0.5], ["Os", "1e", "2/3", "1/3", 0], ["O", "6l", 0.331, 0.0511, 0.7996]], "relaxed_in": "r²SCAN", "starting_structure": "a calculated one from the Alexandria database"}, "values": {"sites": {"Os": {"isomer_shift_mm_per_s": -1.01, "quadrupole_coupling_mm_per_s": -17.25, "Vzz_1e21_V_per_m2": -24.2, "asymmetry": 0.2, "Vzz_axis": "at 86° to its shortest bond (to O)", "contact_hyperfine_field_T": null}}}, "ground_state": {"method": "r²SCAN", "program": "dft", "energy_above_hull_meV_per_atom": 20, "magnetic_order": "antiferromagnetic"}, "notes_on_the_results": {"notes": ["At Os the calculation gives a contact hyperfine field of size 67.1 T.", "By Löwdin's projections in the DFT code, Os's d orbitals hold 5.56 electrons, and dxy + dx²−y² − (dxz + dyz)/2 − dz² is −0.36, with z along the axis of Vzz. These counts move charge from anions to cations, so they compare only between sites with like neighbours, and to about 0.03 electron. A positive imbalance makes Vzz more positive, but uneven p orbitals, which aren't counted, often outweigh it.", "The remaining notes are on the crystal's structure and ground state.", "In its magnetic order, a distortion strains the crystal by up to 2.4% and shifts atoms by up to 0.07 Å, which is averaged out in the structure that is given.", "The ground state's band edges weren't searched for again with spin–orbit coupling, so its gap with that may be too wide.", "Without a U, the gap in r²SCAN of a compound with moments on an open d shell can be several times too narrow."]}, "run_times": {"this_property": ["r²SCAN single point with electric field gradients (36 atoms, 98 k-points, spin-polarised): 4.8 min on 16 vCPUs (Intel Xeon).", "r²SCAN single point (36 atoms, 98 k-points, spin-polarised): 40 s on 16 vCPUs (AMD EPYC).", "Together these used 87 vCPU-minutes."]}}